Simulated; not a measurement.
{"formula": "Ba2LaInSe5", "space_group": "Cmc2_1", "property": "spontaneous polarisation and its reversal", "method": {"name": "r²SCAN+rVV10, with a search for a non-polar structure from which the Berry phase could be followed, at 0 K", "program": "The DFT code, with our own scripts for that search", "known_error": "In our tests on eight crystals a second program repeated the reference's energy within about 4 meV per atom, but those references all had sound paths to their crystals, and lay less than 200 meV per atom above them."}, "notes": ["The reference was relaxed with its symmetry held, and is given with its own axes, origin and order of sites.", "The search went on to far references, which take a large shear, or a shift of over 1.2 Å for some atom or 0.56 Å as a root mean square.", "References were sought only in the crystal's primitive cell. An antipolar order that needs a larger cell wasn't tried, and could lie far lower, even below the crystal.", "The remaining notes are on the crystal's structure and ground state.", "The gap in r²SCAN+rVV10 is typically 20 to 30% too narrow, by our tests."], "caution": "Some of these results are doubtful; see the notes after them.", "values": {"spontaneous_polarisation_μC_per_cm2": null, "switching_barrier_upper_bound_meV_per_atom": null, "polar_well_depth_upper_bound_meV_per_atom": null, "ideal_switching_field_upper_bound_MV_per_cm": null, "reference_energy_above_the_crystal_meV_per_atom": 140, "reference_structure": {"space_group": "Cmcm", "cell": {"a": 4.572, "b": 20.273, "c": 12.071}, "sites": [["Ba", "8f", 0, 0.3989, 0.059], ["La", "4c", 0, 0.7265, 0.25], ["In", "4c", 0, 0.0895, 0.25], ["Se", "4a", 0, 0, 0], ["Se", "4c", 0, 0.5329, 0.25], ["Se", "4c", 0, 0.8627, 0.25], ["Se", "8f", 0, 0.1901, 0.0954]]}}, "structure": {"cell": {"a": 4.371, "b": 19.093, "c": 13.319}, "sites": [["Ba", "4a", 0, 0.1147, 0], ["Ba", "4a", 0, 0.1285, 0.3655], ["La", "4a", 0, 0.2103, 0.6643], ["In", "4a", 0, 0.4501, 0.2454], ["Se", "4a", 0, 0.0451, 0.6343], ["Se", "4a", 0, 0.291, 0.015], ["Se", "4a", 0, 0.3175, 0.3191], ["Se", "4a", 0, 0.3615, 0.6805], ["Se", "4a", 0, 0.4945, 0.9179]], "relaxed_in": "r²SCAN+rVV10", "starting_structure": "a calculated one from the Alexandria database"}, "ground_state": {"method": "r²SCAN+rVV10", "program": "dft", "energy_above_hull_meV_per_atom": 3, "magnetic_order": "none"}, "notes_on_the_results": {"notes": ["No polarisation or barrier is given. The reference is a non-polar structure halfway to the reversed crystal, but it has no gap, or one under 0.15 eV, in r²SCAN+rVV10 (whose gaps are usually too narrow). Each atom is taken straight to a nearby place of its kind in the reversed copy, so routes on which a group turns far, and most on which layers slide, aren't tried.", "With no path to it, a reference this high says little of how firmly the crystal is polar, and no depth is given for the polar well.", "A far one, in space group C2/c, lies 212 meV per atom above the crystal. It gives no polarisation, since it has no gap, or one under 0.15 eV, in r²SCAN+rVV10 (whose gaps are usually too narrow)."]}, "run_times": {"this_property": ["r²SCAN+rVV10 relaxation, 4 runs (18 atoms): from 11 s (81 k-points, 2 steps) to 38 s (20 k-points, 11 steps) on 16 vCPUs, summing to 1.9 min.", "r²SCAN+rVV10 single point, 2 runs (18 atoms): 30 s (192 k-points) and 36 s (180 k-points) on 16 vCPUs (Intel Xeon).", "r²SCAN+rVV10 single point with band energies, 2 runs (18 atoms, 80 k-points): 32 s (bands at 4 k-points) and 60 s (bands at 118 k-points) on 16 vCPUs (Intel Xeon).", "Together these used 72 vCPU-minutes."]}}